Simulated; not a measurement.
{"formula": "V2O5", "space_group": "Pmmn", "property": "the band gap in LAK, TASK, mTASK or HLE17, semilocal stand-ins for a hybrid", "method": {"name": "a meta-GGA made for gaps, starting from the crystal as relaxed in r²SCAN+rVV10", "program": "VASP 6.6.1", "settings": {"functional": "mTASK"}, "run_in": "mTASK", "in_general": "Each meta-GGA is self-consistent on the ground state's structure and magnetic order, without spin–orbit coupling. In our tests against measured gaps, mean errors for s–p semiconductors and wide-gap insulators were: TASK +0.1 and −0.5 eV, mTASK +0.4 and +0.5, LAK −0.2 and −2.4, HLE17 −0.3 and −1.7, and r²SCAN −0.6 and −2.5. All were low for oxides with empty d shells, and TASK averaged −0.7 in oxides and fluorides. VASP gives the levels, and our own scripts find the band edges. Any check in GPAW calls Libxc through a wrapper of our own for LAK and HLE17, and makes some of its PAW files afresh."}, "values": {"band_gap_in_mTASK_in_eV": 2.63, "excess_of_the_least_direct_gap_over_the_band_gap_in_mTASK_in_eV": 0.29}, "structure": {"origin_choice": 2, "cell": {"a": 3.535, "b": 11.564, "c": 4.222}, "sites": [["V", "4e", 0.25, 0.1018, 0.1118], ["O", "2a", 0.25, 0.25, 1.0064], ["O", "4e", 0.25, 0.1032, 0.4852], ["O", "4e", 0.25, 0.5687, 0.9962]], "relaxed_in": "r²SCAN+rVV10", "starting_structure": "a measured one from the Crystallography Open Database"}, "notes_on_the_results": {"notes": ["Band gap in mTASK, by VASP, on the structure that r²SCAN+rVV10 gave: 2.63 eV, indirect, from a point near k = (0.47, 0, 0.5) to Γ. The least direct gap is 2.92 eV, at the zone-boundary point k = (0, 0, 0.5). Here k is in the reciprocal axes of the conventional cell.", "Band gap in r²SCAN+rVV10 itself, by our DFT code in the ground state: 2.05 eV, indirect, from a point near k = (0.47, 0, 0.5) to Γ."]}, "run_times": {"this_calculation": ["VASP, mTASK ground state and band-edge search (14 atoms, 48 k-points): 6.7 min on 16 vCPUs (AMD EPYC)."]}}